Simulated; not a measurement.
{"formula": "SrCaS2", "space_group": "P4/nmm", "property": "spin–orbit splittings at the band edges", "method": {"name": "r²SCAN with spin–orbit coupling", "program": "dft", "known_error": "In our tests on 11 semiconductors with no atom heavier than tellurium, r²SCAN's split-off energies were typically 5% under the measured ones (in Carrier and Wei, arXiv:cond-mat/0403409), while its gaps are usually too narrow, and its spin splittings have had only one test against measurement (Sakano et al., arXiv:1205.3005)."}, "notes": ["The bands, and so the gap, were made self-consistent with spin–orbit coupling, with no atom moved.", "The crystal has an inversion, which with time reversal keeps every level twofold, so no band's spins are split.", "The remaining notes are on the crystal's structure and ground state.", "The gap in r²SCAN+rVV10 is typically 20 to 30% too narrow, by our tests."], "caution": "The crystal's structure or ground state is in some doubt; see the notes after the results.", "structure": {"origin_choice": 2, "cell": {"a": 4.149, "c": 11.676}, "sites": [["Sr", "2c", 0.25, 0.25, 0.1288], ["Ca", "2c", 0.25, 0.25, 0.6211], ["S", "2c", 0.25, 0.25, 0.3813], ["S", "2c", 0.25, 0.25, 0.8683]], "relaxed_in": "r²SCAN+rVV10", "starting_structure": "a calculated one from the Open Quantum Materials Database"}, "values": {"r²SCAN_gap_without_the_coupling_eV": 2.83, "r²SCAN_gap_with_the_coupling_eV": 2.8, "valence_top_at": "Γ", "conduction_bottom_at": "Γ", "valence_split_off_energy_eV": 0.098, "valence_spin_splitting_meV": 0, "valence_spin_splitting_coefficient_α_eV_Å": 0, "conduction_spin_splitting_meV": 0, "conduction_spin_splitting_coefficient_α_eV_Å": 0}, "ground_state": {"method": "r²SCAN+rVV10", "program": "dft", "energy_above_hull_meV_per_atom": 23, "magnetic_order": "none"}, "notes_on_the_results": {"notes": ["Without the coupling, the valence edge at Γ has three levels within 15 meV. With it, the second pair of levels there lies 9.8 meV lower than the first, and the third 103 meV lower. That fits one threefold level which the crystal field has split, with a split-off energy of 98 meV, though the levels' orbitals weren't examined.", "Without the coupling, the conduction edge isn't a threefold level that lies clear of the other bands, so it gets no split-off energy.", "The remaining notes are on the crystal's structure and ground state.", "Another structure of this formula, one from Alexandria in space group R-3m, lies 10 meV per atom below the crystal."]}, "run_times": {"this_property": ["r²SCAN single point, 2 runs (8 atoms): 6 s (50 k-points) and 7 s (196 k-points) on 4 vCPUs (AMD EPYC).", "r²SCAN single point with band energies, 3 runs (8 atoms, 50 k-points): from 6 s (bands at 10 k-points) to 9 s (bands at 40 k-points) on 4 vCPUs (AMD EPYC), summing to 21 s.", "r²SCAN+SOC single point with band energies (8 atoms, 50 k-points, with a search for the band edges over many further k-points): 8 s on 16 vCPUs (AMD EPYC).", "Together these used 4.4 vCPU-minutes."]}}